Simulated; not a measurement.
{"material": "amorphous Si₂₄S₅₃Se₁₃Te₁₀", "family": "infrared chalcogenide glasses", "design": {"base": "S", "second": "Si", "second_percent": 24, "third": "Se", "third_percent": 13, "fourth": "Te", "fourth_percent": 10}, "nominal_atomic_percent": {"S": 53.0, "Se": 13.0, "Si": 24.0, "Te": 10.0}, "method": "One cell of this glass, which learned potentials quenched from the melt and DFT then relaxed. One cell's values scatter about the glass's. The melts were cooled under a load, which was chosen to bring six trial glasses near their measured densities. So fast a quench leaves more disorder than a real glass has, and the composition may really crystallise or unmix. VASP then calculated the cells in r²SCAN+rVV10 at one k-point, without spin. A cell counts as relaxed if no force is over 0.15 eV/Å. A learned potential proposes how the ions follow a strain or a field, and directions in which it slides are pinned. That can leave one cell's modulus a fifth too high. The moduli are Voigt's averages, an upper bound. Neighbours are counted within 0.4 Å of the sum of their covalent radii but not across four-membered rings, and their means are over the atoms. The mean bond length averages each kind of bond's median. The formation energy is from the elements' crystals and molecules, whose runs had their own cutoff and k-meshes, with no correction. The electrons' responses are plain r²SCAN's. The spectrum is of independent electrons on a finer mesh, with the empty bands raised by HSE06's shift. Tauc's line is fitted where α is 100,000 to 400,000 per cm. The index is at 1550 nm, from that spectrum alone. The index leaves out the defects' absorption, below the Tauc gap or under 0.25 eV in r²SCAN. A nearly gapless cell's index can be a fifth from the others'.", "check_against_measurements": {"summary": "Against measurements on chalcogenide films and glasses, this method's mean error, and its root-mean-square error in a change, were: density 3% low and 4% (32 cases, and 1 with no value); Young's modulus 14% low and 20% (32 cases); index 7% high and 11% (18 cases); dielectric constant κ 4% high and 24% (8 cases, and 2 with no value); Tauc gap 22% low and 29% (27 cases). Over amorphous materials of all sorts, they were 1% high and 2% for 50 bond lengths, and 1% high and 13% for 53 coordination numbers. Between like materials the Tauc gap did no better than predicting no change. There were too few cases to judge dielectric constant κ. No formation energy or thermal conductivity was compared.", "properties": {"density": {"bar": "met", "least_change_taken_as_resolved": "10%"}, "Young's modulus": {"bar": "missed, with an error in a change of 20%, against a bar of 13% and 44% for predicting no change", "least_change_taken_as_resolved": "22%"}, "refractive index": {"bar": "missed, with an error in a change of 11%, against a bar of 3.5% and 22% for predicting no change", "least_change_taken_as_resolved": "13%"}, "mean bond length": {"bar": "missed, with an error in a change of 2.7% among films, against a bar of 2% and 22% for predicting no change", "least_change_taken_as_resolved": "4%"}, "mean coordination number": {"bar": "missed, with an error in a change of 13% (15% among films), against a bar of 10% and 69% for predicting no change", "least_change_taken_as_resolved": "17%"}}, "failed": {"Tauc gap, between like materials": "an error in a change of 29%, against a bar of 9% and 24% for predicting no change"}}, "atoms_in_the_cell": {"S": 53, "Se": 13, "Si": 24, "Te": 10}, "density_g_per_cm3": 2.7, "youngs_modulus_gpa": 13.039, "mean_coordination": 2.5, "mean_bond_length_angstrom": 2.217, "formation_energy_ev_per_atom": -0.439, "static_dielectric_constant": 6.08, "refractive_index": 2.107, "tauc_gap_ev": 1.824, "bulk_modulus_gpa": 10.487, "shear_modulus_gpa": 5.043, "electronic_dielectric_constant": 4.434, "hse06_gap_between_levels_at_gamma_ev": 1.446, "failures": [], "structure_from_the_learned_potential": {"cubic_cell_side_angstrom": 14.269, "positions_angstrom": {"S": [[7.515, 1.348, 10.145], [0.672, 11.379, 4.847], [13.64, 13.42, 2.308], [2.419, 4.858, 8.561], [3.644, 4.564, 0.311], [10.3, 13.311, 0.964], [2.571, 10.365, 10.239], [3.568, 10.135, 4.636], [9.439, 11.81, 2.1], [0.58, 2.711, 0.567], [3.54, 1.778, 9.608], [7.241, 10.19, 8.116], [11.954, 12.051, 9.658], [0.001, 0.596, 3.679], [8.091, 0.142, 4.203], [10.619, 7.408, 13.399], [1.818, 2.072, 6.469], [5.238, 4.362, 6.846], [3.158, 11.637, 13.283], [11.717, 12.978, 5.092], [0.014, 10.581, 12.286], [5.888, 0.074, 6.585], [10.841, 1.58, 3.466], [10.746, 1.26, 10.032], [12.607, 10.124, 3.052], [4.21, 7.308, 12.412], [0.073, 2.33, 9.223], [5.173, 4.396, 11.304], [9.155, 13.644, 7.576], [9.262, 1.607, 13.296], [4.604, 13.363, 3.488], [0.446, 7.798, 4.488], [13.385, 4.133, 3.593], [9.911, 4.693, 4.215], [12.453, 1.874, 6.463], [7.664, 6.23, 12.521], [1.531, 9.849, 1.739], [2.259, 4.853, 4.867], [8.99, 12.938, 11.903], [4.807, 13.173, 10.35], [1.297, 13.666, 10.97], [6.821, 11.291, 4.706], [0.357, 5.944, 0.831], [5.024, 10.247, 1.722], [11.641, 10.292, 8.677], [6.166, 7.181, 9.429], [9.089, 8.847, 10.565], [12.017, 6.638, 6.477], [5.965, 10.194, 11.338], [3.604, 0.968, 13.372], [1.667, 4.757, 12.016], [3.4, 7.425, 6.459], [3.558, 7.205, 2.798]], "Se": [[8.606, 2.645, 6.988], [10.392, 6.896, 8.044], [12.279, 5.112, 11.049], [7.668, 6.754, 2.214], [7.946, 9.658, 13.907], [11.405, 3.997, 0.851], [0.179, 13.292, 7.517], [6.729, 13.521, 0.526], [13.589, 9.718, 7.792], [13.692, 5.829, 7.523], [2.529, 13.069, 7.563], [5.034, 10.428, 7.858], [7.337, 4.607, 1.426]], "Si": [[2.43, 6.951, 4.597], [2.963, 13.966, 9.633], [12.365, 0.722, 4.667], [5.876, 6.414, 11.389], [2.024, 2.758, 8.479], [13.165, 12.023, 3.866], [3.349, 5.298, 6.668], [7.95, 0.583, 6.275], [3.676, 5.246, 12.55], [6.313, 13.371, 4.743], [1.559, 4.46, 14.135], [8.809, 8.046, 12.536], [0.03, 1.287, 7.35], [13.575, 4.2, 1.467], [3.37, 9.306, 2.672], [8.774, 13.857, 13.847], [1.737, 11.703, 11.696], [7.086, 9.067, 9.902], [4.556, 11.088, 9.998], [9.142, 0.736, 11.367], [5.023, 11.269, 3.589], [9.079, 1.193, 8.686], [0.393, 9.709, 3.539], [11.362, 3.63, 3.104]], "Te": [[12.364, 7.553, 11.481], [6.371, 5.567, 5.038], [12.146, 11.738, 12.051], [10.34, 4.771, 9.307], [2.413, 13.535, 0.304], [10.059, 6.925, 3.229], [5.632, 1.569, 0.29], [6.108, 3.383, 3.372], [0.276, 7.781, 9.102], [10.134, 9.748, 0.982]]}}, "structure_relaxed_by_dft": {"cubic_cell_side_angstrom": 14.22, "positions_angstrom": {"S": [[7.497, 1.384, 10.101], [0.682, 11.376, 4.816], [13.571, 13.372, 2.281], [2.403, 4.845, 8.538], [3.594, 4.551, 0.297], [10.33, 13.214, 0.937], [2.547, 10.3, 10.213], [3.542, 10.101, 4.618], [9.445, 11.771, 2.129], [0.509, 2.719, 0.483], [3.557, 1.758, 9.586], [7.205, 10.149, 8.046], [11.909, 11.978, 9.594], [14.205, 0.6, 3.635], [8.061, 0.145, 4.168], [10.635, 7.399, 13.321], [1.861, 2.034, 6.454], [5.23, 4.299, 6.821], [3.152, 11.555, 13.269], [11.665, 12.957, 5.091], [14.196, 10.583, 12.291], [5.88, 0.052, 6.565], [10.783, 1.598, 3.436], [10.723, 1.236, 10.024], [12.533, 10.08, 3.101], [4.221, 7.281, 12.344], [0.098, 2.303, 9.199], [5.196, 4.359, 11.28], [9.156, 13.606, 7.539], [9.196, 1.598, 13.273], [4.571, 13.31, 3.476], [0.444, 7.782, 4.515], [13.347, 4.117, 3.543], [9.899, 4.717, 4.259], [12.439, 1.921, 6.41], [7.678, 6.226, 12.48], [1.499, 9.799, 1.736], [2.246, 4.817, 4.863], [8.915, 12.889, 11.863], [4.809, 13.099, 10.312], [1.304, 13.608, 10.955], [6.807, 11.235, 4.649], [0.311, 5.95, 0.762], [4.994, 10.191, 1.698], [11.624, 10.21, 8.632], [6.192, 7.127, 9.378], [9.086, 8.866, 10.512], [11.956, 6.703, 6.445], [5.963, 10.141, 11.289], [3.65, 0.879, 13.343], [1.665, 4.773, 11.922], [3.375, 7.39, 6.456], [3.546, 7.159, 2.799]], "Se": [[8.616, 2.643, 6.946], [10.335, 6.898, 8.031], [12.285, 5.053, 10.945], [7.531, 6.782, 2.393], [7.943, 9.633, 13.863], [11.303, 4.049, 0.851], [0.164, 13.261, 7.48], [6.782, 13.463, 0.689], [13.601, 9.666, 7.775], [13.619, 5.8, 7.421], [2.506, 13.007, 7.549], [4.996, 10.353, 7.819], [7.18, 4.708, 1.401]], "Si": [[2.418, 6.908, 4.596], [2.962, 13.905, 9.618], [12.304, 0.747, 4.632], [5.888, 6.38, 11.345], [2.045, 2.746, 8.456], [13.111, 11.997, 3.863], [3.367, 5.265, 6.644], [7.936, 0.579, 6.242], [3.675, 5.226, 12.489], [6.293, 13.322, 4.714], [1.519, 4.462, 14.036], [8.823, 8.034, 12.474], [0.051, 1.306, 7.307], [13.492, 4.213, 1.418], [3.345, 9.256, 2.667], [8.763, 13.79, 13.818], [1.73, 11.643, 11.678], [7.077, 9.024, 9.839], [4.535, 11.018, 9.964], [9.093, 0.741, 11.338], [5.001, 11.22, 3.564], [9.068, 1.194, 8.657], [0.381, 9.674, 3.544], [11.304, 3.663, 3.1]], "Te": [[12.385, 7.483, 11.381], [6.413, 5.591, 5.081], [12.062, 11.728, 11.992], [10.268, 4.774, 9.27], [2.4, 13.445, 0.326], [9.992, 6.952, 3.23], [5.621, 1.495, 0.369], [5.935, 3.473, 3.344], [0.287, 7.695, 9.06], [10.093, 9.684, 1.044]]}}, "run_times": ["melt and quench on a learned NEP in LAMMPS, and an anneal on PET-MAD-S 1.6, 6 runs (100 atoms): 736 to 1,701 s each on 4 vCPUs (AMD EPYC, Intel Xeon).", "r²SCAN+rVV10 relaxation in VASP, 6 runs (100 atoms): 482 to 2,722 s each on 16 vCPUs (AMD EPYC, Intel Xeon).", "r²SCAN response to a field in VASP, 3 runs (100 atoms): 1,553 to 2,717 s each on 16 vCPUs (AMD EPYC).", "r²SCAN+rVV10 force constants in VASP, 3 runs (100 atoms): 514 to 1,207 s each on 16 vCPUs (AMD EPYC, Intel Xeon).", "r²SCAN+rVV10 elastic constants in VASP, 5 runs (100 atoms): 809 to 6,068 s each on 16 vCPUs (AMD EPYC, Intel Xeon).", "HSE06 levels in VASP, 4 runs (100 atoms): 176 to 1,675 s each on 16 vCPUs (AMD EPYC).", "r²SCAN optical spectrum in VASP, 4 runs (100 atoms): 550 to 1,157 s each on 16 vCPUs (AMD EPYC, Intel Xeon).", "r²SCAN+rVV10 elastic constants in VASP, with no result: 1,926 s on 16 vCPUs (AMD EPYC).", "r²SCAN response to a field in VASP, with no result: 119 s on 16 vCPUs (Intel Xeon)."]}